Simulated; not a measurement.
{"subject": "Segregation of Ge to the coincidence interface of Ir(111) with O-terminated α-quartz SiO2(0001)", "series": ["Guests at the coincidence interface of Ir(111) with O-terminated α-quartz SiO2(0001), in which the guest changes", "Ge at the interfaces of Ir (fcc), in which the other material or the faces that meet changes"], "method": "Plane-wave PAW r²SCAN, at a cutoff of 570 eV, with no spin–orbit coupling, zero-point energy or entropy. The periodic cell has 146 sites and one guest for every 0.83 nm² of the interface, 9.8 Å from its images. Its size is fixed, and its second interface, whose atoms are held, is 12.7 Å away across the Ir. The learned potential PET-MAD proposed forms at the interface from 41 starts. r²SCAN relaxed 8 of those forms, mostly the likeliest to be lowest. The perfect crystal, in a cell of 108 sites, was searched likewise. The starts had the guest both on sites and in holes, and an atom that it replaces goes to the perfect crystal. Some of the forms at the interface came instead from our search for this guest's hops. A guest beside a vacancy wasn't tried, and a large one may lie lower there. Nor was it tried on the sites of the SiO2 or inside that, where it may lie lower. Relaxations ran to 0.015 eV/Å, looser than the program's default, on 6 k-points with a Gaussian smearing of 0.25 eV. Each energy is a single point on 31 k-points, at a smearing of 0.15 eV, with a search for lower electronic states, extrapolated to no smearing. In those the program solves a few k-points and interpolates to the rest, which isn't its default, and the search's trials take a coarser mesh. The other cells' meshes are about as dense. The other methods are such single points on r²SCAN's lowest structures, scaled to their own volume of Ir: PBEsol (510 eV, lengths × 0.9959) and RPBE (510 eV, lengths × 1.011). Neighbours are an element's atoms up to 1.25 times as far as its nearest. A segregation energy is a form's energy less that of the guest's lowest form in the perfect crystal, so a negative one means that the interface binds it. Whether the guest would dissolve or precipitate isn't tested.", "known_errors": "In our tests on 6 cases at interfaces, twice the area moved the lowest segregation energy by 0.04 eV on average (8% of the mean size, and at most 0.11 eV), and the change in the work of separation by 0.07 eV on average (8% of the mean size, and at most 0.18 eV). Harder searches on other potentials found a form over 0.05 eV lower, in the bulk or at the interface, in none of 20 random cases, and on the faces in 4 of 20. None of those tests had a compound wire or SiO2. ", "lab_check": "Too few measurements could be compared to pass or fail our segregation energies at interfaces. Against the only one, a loosely measured enthalpy at Al's interface with Al₂O₃, r²SCAN bound the guest too weakly, by 57% of the measured size.", "clean_interface": {"method": "r²SCAN", "surface_cells_of_wire_and_partner": [13, 4], "angle_between_their_shortest_lattice_vectors_deg": 13.9, "wire_strain_percent": 0, "partner_principal_strains_percent": [-0.4, -0.4], "wire_thickness_A": 12.7, "partner_thickness_A": 11.1, "wire_atoms_in_a_full_layer": 13, "wire_atoms_added_at_the_interface": 0, "wires_outer_layers": [{"atoms": 13, "spacing_from_the_partners_first_layer_A": 1.86}], "pairs_across_the_interface": {"Ir-O": {"shortest_A": 1.94, "within_2.48_A": {"pairs_per_nm2": 14.4, "mean_A": 2.1}}, "Ir-Si": {"shortest_A": 3.01, "within_3.02_A": {"pairs_per_nm2": 1.2, "mean_A": 3.01}}}, "work_of_parting_one_layer_within_the_wire_J_m2": 5.17, "bonds_that_the_partners_bare_face_formed_A": {"O-O": [1.6, 1.61, 1.61, 1.61]}, "partner": "Every layer of it has distorted, by 0.25 to 0.74 Å.", "found_by": "learned potentials' searches over translations and the number of the wire's atoms, with the lowest forms relaxed in r²SCAN. The orientation and termination were chosen, and the interface was kept sharp."}, "doubts": ["Some of these results are doubtful; see the notes after them."], "in_the_perfect_crystal": [{"form": "in place of Ir", "r²SCAN": {"site_without_the_guest": {"neighbours": "12 Ir at a mean 2.72 Å", "Voronoi_volume_A3": 14.2}, "guest_to_neighbours_A": {"Ir": [2.72, 2.72, 2.72, 2.72, 2.72, 2.72, 2.72, 2.72, 2.72, 2.72, 2.72, 2.72]}, "guest_Voronoi_volume_A3": 14.3, "largest_move_of_the_host_A": 0.01, "guest_Bader_charge_e": 0.73}}], "at_the_interface": [{"form": "interstitial, 1.1 Å from the plane, towards the SiO2", "such_places_per_nm2": 1.2, "note": "The boundary slid or rebuilt around the guest, so this energy belongs to the cell's coverage and not to a lone atom.", "r²SCAN": {"nearest_site_of_the_clean_cell_A": 1.4, "guest_to_neighbours_A": {"O": [1.77, 1.81, 1.97], "Ir": [2.34, 2.78, 2.87]}, "guest_Voronoi_volume_A3": 10.9, "largest_move_of_the_host_A": 1.69, "guest_Bader_charge_e": 1.78, "segregation_energy_eV": -2.46}}, {"form": "interstitial, 0.9 Å from the plane, towards the SiO2", "such_places_per_nm2": 1.2, "r²SCAN": {"nearest_site_of_the_clean_cell_A": 1.42, "guest_to_neighbours_A": {"O": [1.75, 1.92], "Ir": [2.39, 2.4]}, "guest_Voronoi_volume_A3": 12.2, "largest_move_of_the_host_A": 1.31, "guest_Bader_charge_e": 1.61, "segregation_energy_eV": -2.08}}, {"form": "interstitial, 0.9 Å from the plane, towards the SiO2", "such_places_per_nm2": 1.2, "r²SCAN": {"nearest_site_of_the_clean_cell_A": 1.32, "guest_to_neighbours_A": {"O": [1.77, 1.96, 2.08], "Ir": [2.4, 2.41]}, "guest_Voronoi_volume_A3": 11.9, "largest_move_of_the_host_A": 1.17, "guest_Bader_charge_e": 1.62, "segregation_energy_eV": -2.01}}, {"form": "in place of Ir, on the plane", "such_places_per_nm2": 1.2, "r²SCAN": {"site_without_the_guest": {"neighbours": "2 O at a mean 2.15 Å and 9 Ir at a mean 2.79 Å", "Voronoi_volume_A3": 13.6}, "guest_off_that_site_A": 0.71, "guest_to_neighbours_A": {"O": [1.78, 1.97]}, "guest_Voronoi_volume_A3": 14.2, "largest_move_of_the_host_A": 0.99, "guest_Bader_charge_e": 1.32, "segregation_energy_eV": -1.64}}, {"form": "in place of Ir, 0.9 Å from the plane", "such_places_per_nm2": 1.2, "r²SCAN": {"site_without_the_guest": {"neighbours": "1 O at a mean 1.97 Å and 9 Ir at a mean 2.71 Å", "Voronoi_volume_A3": 13.3}, "guest_off_that_site_A": 0.52, "guest_to_neighbours_A": {"O": [1.78]}, "guest_Voronoi_volume_A3": 14.6, "largest_move_of_the_host_A": 0.32, "guest_Bader_charge_e": 1.08, "segregation_energy_eV": -1.42}}, {"form": "in place of Ir, 0.3 Å from the plane", "such_places_per_nm2": 1.2, "r²SCAN": {"site_without_the_guest": {"neighbours": "1 O at a mean 2.15 Å and 9 Ir at a mean 2.71 Å", "Voronoi_volume_A3": 14.3}, "guest_off_that_site_A": 0.68, "guest_to_neighbours_A": {"O": [1.8]}, "guest_Voronoi_volume_A3": 14.9, "largest_move_of_the_host_A": 1.17, "guest_Bader_charge_e": 1.05, "segregation_energy_eV": -1.31}}, {"form": "interstitial, 1.3 Å from the plane, towards the SiO2", "such_places_per_nm2": 1.2, "r²SCAN": {"nearest_site_of_the_clean_cell_A": 1.39, "guest_to_neighbours_A": {"O": [1.88, 1.92], "Ir": [2.43, 3.03]}, "guest_Voronoi_volume_A3": 14.9, "largest_move_of_the_host_A": 1.05, "guest_Bader_charge_e": 1.28, "segregation_energy_eV": -1.3}}], "lowest_form": {"segregation_energy_eV": {"r²SCAN": -2.08, "PBEsol": -1.8, "RPBE": -1.68}, "agreement": "The methods agree on the sign. In r²SCAN, PBEsol and RPBE the interface binds the guest. They span 0.40 eV, or 19% of the largest."}, "cohesion": {"method": "The cell is parted between its two materials by 13 Å of vacuum, with a dipole correction, and relaxed. The change in the work of separation is the guest's energy on the faces less that in its lowest form at the interface (Rice and Wang's measure), so a positive one strengthens it and a negative one embrittles it. This is ideal brittle parting, with no plasticity, and it matters only as far as the guest gathers there. r²SCAN relaxed 3 of the potential's forms on the faces. The two materials stay joined at the cell's second interface.", "lab_check": "This sort missed its lab check, of the sign of a guest's effect on adhesion. With the guest in the lowest form that counted on either face, r²SCAN (in some cases r²SCAN+rVV10) had the right sign in 12 of 13 cases where it lowers a measured adhesion, and in 6 of 11 where it raises one (3 of 11 before we found values on oxides' faces unsound, and stopped counting them). With the guest kept on the wire's face those were 9 of 13 and 9 of 11. Most of the measurements are loose, and a bare face can be far more reactive than a real one.", "doubts": ["The bare oxygen-rich face is far more reactive than a real one, and the lowest way of pairing its oxygens wasn't searched for.", "Some of these results are doubtful; see the notes after them."], "with_the_guest_on_the_face_of_the_wire": {"form": "added, 1.9 Å beyond the outermost plane of the face of Ir", "r²SCAN": {"guest_to_neighbours_A": {"Ir": [2.47, 2.47, 2.47]}, "largest_move_of_the_host_A": 0.1, "guest_Bader_charge_e": 0.5, "change_in_work_function_eV": -0.23, "segregation_energy_eV": -1.86}, "change_in_work_of_separation_eV_per_guest": {"r²SCAN": 0.22, "PBEsol": 0.01, "RPBE": -0.11}, "at_this_coverage": {"r²SCAN": {"J_m2": 0.04, "percent_of_the_clean_work": 1.2}}, "agreement": "The methods disagree on the sign. In RPBE it lowers the work of this parting, which may not be the easiest. In r²SCAN it raises the work of this parting, which may not be the easiest. In PBEsol the value is within 0.05 eV of zero. They span 0.33 eV, or 150% of the largest."}, "with_the_guest_on_the_face_of_the_other_material": "No value is given. That parting may be the easier one.", "notes_on_the_results": {"doubts": ["So its faces are metastable, and the value of a guest that disturbs them is unsure by up to about 3.6 eV."]}}, "structure": {"about": "The lowest form at the interface, relaxed in r²SCAN, in Å, from the guest outwards. The interface is normal to z.", "cell": [[9.515, 2.354, 0.0], [-6.797, 7.063, 0.0], [0.9, 0.048, 23.887]], "atoms": "Ge 0.00 0.00 0.00; O -0.63 -1.09 1.22; O 1.61 1.00 0.26; O -0.33 1.47 1.64; Ir 0.63 -1.18 -1.98; Ir -0.80 1.19 -1.93; Si 0.99 2.31 1.09; Ir 1.99 1.21 -1.88; Si -0.34 -2.70 1.26; Ir -2.17 -1.12 -1.89; Si -1.60 1.19 2.65; O -2.87 0.94 1.69; O 1.25 -2.86 1.49; O 0.68 3.53 0.13; O -0.82 -3.52 -0.01; O -3.52 -1.05 -0.13; O 3.55 -1.02 0.09; O -1.40 -0.08 3.61; Ir 3.34 -1.13 -1.87; O 1.92 2.69 2.32; Ir -0.74 -3.48 -1.93; Ir 0.60 3.54 -1.86; Si -4.03 0.19 0.84; Ir -0.78 -0.38 -4.09; Ir -3.51 1.29 -1.95; O -2.09 3.66 0.13; O -1.19 -3.31 2.48; Ir 1.94 -3.46 -1.98; Si 2.20 -2.81 2.79; Ir -2.10 3.57 -1.85; Ir 1.97 -0.36 -4.08; O 1.68 -1.72 3.87; Ir 0.60 1.99 -4.07; O 2.93 0.55 3.52; O -1.62 2.47 3.63; Si 3.25 2.03 2.98; O -4.69 1.32 -0.17; Ir 0.59 -2.75 -4.12; Si 4.46 -2.03 0.97; O 3.69 -2.44 2.35; Ir -2.13 2.00 -4.07; Si -2.26 -1.10 4.53; Si 2.38 -0.48 4.64; O -3.15 -2.11 3.63; Ir -4.78 -1.15 -1.92; Ir -2.11 -2.72 -4.09; Ir -3.48 -0.35 -4.13; O -5.13 -0.40 1.85; Ir 3.32 1.97 -4.02; O 1.23 0.21 5.54; Si -0.73 3.43 4.58; O 0.59 2.70 5.17; O -1.20 -1.84 5.47; Ir 3.33 -2.71 -4.07; O 5.83 -1.29 1.48; Ir 4.66 -0.38 -4.09; Ir 0.59 0.42 -6.30; O -3.31 -0.28 5.42; O -4.68 2.80 3.47; Ir 6.06 -1.15 -1.97; Ir -6.14 1.23 -1.89; Si 1.20 1.67 6.25; O 0.00 -4.15 5.13; Ir -0.77 -1.95 -6.29; Ir -2.13 0.41 -6.30; Ir -4.84 1.99 -4.13; O 3.61 -0.97 5.54; Ir 1.95 -1.93 -6.29; Si -0.39 -3.01 6.21; Ir -0.75 2.78 -6.29; Ir 3.31 0.42 -6.28; Ir 1.95 2.76 -6.30; O -5.86 0.62 4.20; Si 6.74 -1.10 2.80; O 0.94 -2.45 6.92; Ir -3.49 -1.94 -6.30; O 2.74 1.93 6.70; Si -5.49 2.10 4.68; Si -3.62 0.82 6.56; O -2.25 1.47 7.07; Ir -3.50 2.77 -6.30; O -4.50 2.02 5.95; O 0.29 1.74 7.57; Ir 6.04 -2.75 -4.04; O 6.59 -2.38 3.74; Ir -4.85 0.41 -6.29; Ir 4.66 -1.94 -6.28; Si 4.42 -1.93 6.56; O -1.34 -3.65 7.34; O 5.10 -3.14 5.77; Si -1.17 1.55 8.23; Ir 0.59 -1.16 -8.50; Ir -0.78 1.19 -8.52; Ir -7.56 1.97 -4.02; O 3.44 -2.56 7.67; Ir 1.95 1.20 -8.52; Si 1.92 -2.74 8.17; Ir -2.14 -1.16 -8.54; O -4.42 0.15 7.77; Si 3.61 1.96 8.08; O -1.12 0.20 9.10; Ir 3.30 -1.16 -8.53; O 5.58 -1.07 7.27; Ir 0.59 3.54 -8.52; Ir -0.78 -3.52 -8.53; Ir -6.21 2.75 -6.31; Ir -3.50 1.20 -8.51; Ir 1.94 -3.53 -8.52; Ir -2.13 3.55 -8.49; O -2.64 -1.91 9.00; O 1.64 -1.56 9.33; O 3.81 0.57 8.90; O -1.41 2.81 9.27; Ir -4.86 -1.17 -8.51; Ir 7.39 -1.94 -6.29; O 2.79 2.97 9.06; Ir 6.02 -1.17 -8.51; Ir -6.22 1.18 -8.50; O -5.15 2.93 8.93; Ir -0.78 -0.39 -10.70; Si 6.87 -0.96 8.22; Ir 1.96 -0.36 -10.71; Ir 0.58 2.00 -10.77; Ir 0.59 -2.74 -10.70; Ir -2.15 1.96 -10.68; Ir -1.24 0.38 11.05; Ir 1.47 0.47 11.05; Ir 0.16 -1.93 11.01; Ir -3.52 -0.39 -10.72; Ir -2.14 -2.72 -10.78; Ir 0.06 2.74 11.03; Ir 3.28 1.99 -10.74; Ir -2.63 -1.88 10.97; Ir 2.84 -1.90 11.01; Ir 3.29 -2.72 -10.76; Ir -2.58 2.77 10.98; Ir 4.15 0.48 10.89; Ir 2.81 2.83 10.98; Ir -3.96 0.45 11.03; Ir 4.64 -0.37 -10.77; O 6.90 -2.12 9.39; Ir -1.30 -4.28 11.01; Ir -4.86 1.99 -10.76; Ir -5.29 2.80 10.93; Ir 5.56 -1.91 11.02; Ir 6.01 -2.73 -10.67; Ir -7.58 1.99 -10.78"}, "notes_on_the_results": {"doubts": ["A form at the interface that relaxed about 0.4 eV lower isn't counted, since in it the host slid or rebuilt.", "A form that counts at the interface moves three or more of the host's atoms by over 0.6 Å in this narrow cell, so its energy may depend on the coverage. "]}, "run_times": ["relaxations with the learned potential PET-MAD, which propose the guest's sites, 3 runs (108 to 146 atoms): 60 to 1,464 s each on 16 vCPUs (AMD EPYC, Intel Xeon, Intel Xeon 6975P-C).", "r²SCAN relaxation, 3 runs (108 to 109 atoms): 135 to 436 s each on 8 vCPUs (AMD EPYC, Intel Xeon).", "r²SCAN single point, with a search for lower electronic states, in the DFT code, 2 runs (108 atoms): 302 to 650 s each on 16 vCPUs (AMD EPYC, Intel Xeon 6975P-C).", "PBEsol stresses of the perfect crystal, for its lattice, in the DFT code (1 atoms): 5 s on 16 vCPUs (AMD EPYC).", "PBEsol single point, with a search for lower electronic states, in the DFT code (108 atoms): 119 s on 16 vCPUs (AMD EPYC).", "PBEsol single point, with a search for lower electronic states, in the DFT code, 3 runs (108 to 146 atoms): 22 to 30 s each on one H200.", "RPBE stresses of the perfect crystal, for its lattice, in the DFT code (1 atoms): 5 s on 16 vCPUs (AMD EPYC).", "RPBE single point, with a search for lower electronic states, in the DFT code (108 atoms): 179 s on 16 vCPUs (Intel Xeon).", "RPBE single point, with a search for lower electronic states, in the DFT code, 6 runs (108 to 147 atoms): 24 to 38 s each on one H100.", "r²SCAN relaxation, 11 runs (145 to 147 atoms): 18 to 32 s each on one H100.", "r²SCAN relaxation, 10 runs (146 to 147 atoms): 346 to 1,068 s each on 16 vCPUs (AMD EPYC, AMD EPYC 9755, Intel Xeon, Intel Xeon 6975P-C).", "r²SCAN single point, with a search for lower electronic states, in the DFT code, 2 runs (146 atoms): 61 to 72 s each on one H200.", "r²SCAN single point, with a search for lower electronic states, in the DFT code, 9 runs (146 to 147 atoms): 50 to 87 s each on one H100.", "PBEsol single point, with a search for lower electronic states, in the DFT code, 3 runs (147 atoms): 23 to 39 s each on one H100.", "r²SCAN relaxation (146 atoms): 22 s on one H200."]}